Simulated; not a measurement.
{"formula": "Sr2Pd2In", "space_group": "C2/c", "property": "lattice thermal conductivity", "of": {"temperature_K": 600}, "method": {"name": "the phonons' Boltzmann equation with three-phonon, four-phonon and isotope scattering but none by electrons, and wave-like tunnelling between branches, on forces from r²SCAN", "program": "The DFT code, phono3py 4.13 and FourPhonon 1.3, with our own scripts for the force constants", "known_error": "In our tests near 300 K, some in PBEsol, crystals that were too anharmonic for this method or had imaginary modes came out at 0.3 to 4 times the measured value."}, "notes": ["In r²SCAN the crystal has no gap, or one of under 0.1 eV. Heat that electrons carry, which is most of a good metal's, is left out, and so is their scattering of phonons. In our test, InAs, InSb and black phosphorus, whose calculated gaps are under 0.1 eV, came within 13% of their measured conductivities. Cu, TiC and θ-TaN came within 15% of the lattice's part in published calculations that have that scattering, but W was 4 times as high. Al was about 2 to 3.5 times as high as published even without it.", "The supercells' electrons are smeared by 0.2 eV, which weakens any anomaly that comes from the Fermi surface.", "Wavevectors q are in the reciprocal axes of the conventional cell."], "caution": "Some of these results are doubtful; see the notes after them.", "values": {"conductivity_W_per_m_K": null}, "structure": {"cell": {"a": 10.467, "b": 6.049, "c": 8.356, "beta": 103.71}, "sites": [["Sr", "8f", 0.1483, 0.1409, 0.1473], ["Pd", "8f", 0.1338, 0.3635, 0.503], ["In", "4e", 0, 0.6332, 0.25]], "relaxed_in": "r²SCAN", "starting_structure": "a measured one from the Crystallography Open Database"}, "ground_state": {"method": "r²SCAN", "program": "dft", "energy_above_hull_meV_per_atom": 0, "magnetic_order": "none"}, "notes_on_the_results": {"notes": ["The conductivity isn't settled at 600 K, since in displacements as large as thermal motion's the cubic forces are 32.9% of the harmonic ones, and we trust this perturbation theory only up to 30%. The fitted force constants give no imaginary phonon.", "The solution itself came to 1.07 W/(m K), as a mean over directions. That and the figures below may be far off, and count as no values. In our tests, crystals that were too anharmonic mostly came out at 0.4 to 0.9 times their measured conductivities, but CuI at 4 times. The force constants were fitted to the forces in 142 randomly displaced supercells, without the long-range forces of Born charges, which need a gap.", "By direction, the solution came to 1.14 W/(m K) along a, 0.89 along b and 1.24 along c, and its principal values are 0.89, 1.03 and 1.29. The lowest lies along b.", "The heat capacity is 1.60 MJ/(m³ K). In displacements as large as classical thermal motion's, the cubic forces are 33% of the harmonic ones. The strongest bonds set that figure, which says little of a loosely held atom. Over all the modes, most of which carry little heat, the phonons' widths are on average 3.6% of their frequencies, and would be 2.2% without four-phonon scattering. Four-phonon collisions make 16% of the scattering of those that carry the heat.", "Half of the heat is carried by phonons below 41 cm⁻¹, and nine tenths below 94, in a spectrum that reaches 163 and whose widest gap runs from 142 to 155. Half is carried by free paths of over 7.6 nm, in modes that hold 1.7% of the heat capacity. Half is carried by phonons that are faster than 1.7 km/s, and half by those that live longer than 3.7 ps. These medians follow whichever modes still carry the heat, so more scattering can raise them.", "By frequency, in steps of 20 cm⁻¹ from zero, the shares of the heat are 18, 29, 21, 14, 10 and 6%, with 2% above 120. By branch, counted from the lowest at each wavevector, the first 6 carry 19, 21, 25, 5, 5 and 2%, and the other 24 together 22%.", "These are the 8 modes with the largest shares of the heat on this mesh of 1,078 wavevectors, each with its number of equivalent wavevectors, its frequency, speed and lifetime, and their joint share: branch 3 at q = (1/7, 0, 0), ×2, 16 cm⁻¹, 3.5 km/s, 31 ps, 2.0%; branch 3 at q = (0, 1/11, 0), ×2, 17 cm⁻¹, 3.5 km/s, 26 ps, 1.8%; branch 3 at q = (1/7, 1/11, 0), ×4, 24 cm⁻¹, 3.4 km/s, 14 ps, 1.7%; branch 3 at q = (0, 1/11, 1/7), ×4, 27 cm⁻¹, 3.5 km/s, 12 ps, 1.5%; branch 3 at q = (0, 0, 1/7), ×2, 21 cm⁻¹, 3.6 km/s, 17 ps, 1.5%; branch 3 at q = (1/7, 1/11, −1/7), ×4, 30 cm⁻¹, 3.6 km/s, 9.3 ps, 1.3%; branch 2 at q = (1/7, 1/11, 0), ×4, 13 cm⁻¹, 2.1 km/s, 23 ps, 1.1%; branch 2 at q = (0, 1/11, 0), ×2, 10 cm⁻¹, 2.0 km/s, 43 ps, 1.0%. The modes nearest Γ also stand for the longer waves that the mesh misses, so their shares, and those of the lowest frequencies, depend on the mesh. The four-phonon rates are sampled at random, so the lifetime and share of a mode that is scattered mostly that way can be far off.", "It would be 20% higher without four-phonon scattering, the same with one isotope of each element, and the same by relaxation times, which treat every collision as resisting the flow. Tunnelling between modes gives 17% of it, or 0.18 W/(m K), which is left out of the shares of the heat above. Tunnelling isn't calculated again for any figure in grains, with one isotope or without four-phonon scattering. Our own correction for the longest sound waves, which phono3py's mesh samples poorly, gives 8% of the conductivity. In grains of 100 nm, whose walls scatter every phonon, it is 0.93 W/(m K), or 87% as much.", "A separate calculation of its harmonic spectrum, by frozen waves, found no imaginary mode at its own wavevectors.", "The remaining notes are on the crystal's structure and ground state.", "Learned potentials relaxed some other structures of this formula and put them higher, and DFT didn't calculate them, so one may still be lower."]}, "run_times": {"this_property": ["Drawing of randomly displaced supercells: 1 s on 4 vCPUs (AMD EPYC).", "r²SCAN single point, 146 runs: from 14 s (30 atoms, 16 k-points) to 4.6 min (50 atoms, 48 k-points) on 16 vCPUs, summing to 2.7 h.", "phono3py and FourPhonon, phonon Boltzmann transport with three-phonon scattering and randomly sampled four-phonon processes, after a fit of force constants to given forces (10 atoms, 1,078 three-phonon q-points): 6.3 min on 16 vCPUs (AMD EPYC).", "Together these used 44 vCPU-hours."]}}